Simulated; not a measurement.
{"formula": "Ti4W2C3As3", "space_group": "C2/c", "property": "electric field gradients and quadrupole couplings", "method": {"name": "r²SCAN", "program": "dft", "known_error": "In our tests on 74 crystals, 83 quadrupole couplings of various elements lay typically 10% from the measured ones, and within 25% four times in five, though small ones can be far off."}, "notes": ["The gradients are for atoms at rest. Vzz is the tensor's principal value of largest size. A coupling is the size of eQVzz/h, for the isotope's tabulated quadrupole moment Q (Stone, IAEA, INDC(NDS)-0833, 2021). A site's number counts its element's sites in the structure's order.", "Spin–orbit coupling is left out, which can move the gradients at and beside W. In our tests it moved some heavy elements' by next to nothing, and Bi's in Bi₂Se₃ by over half.", "We haven't compared a gradient at W with measurement, so the known error doesn't cover it."], "caution": "Some of these results are doubtful; see the notes after them.", "values": {"sites": {"Ti1": {"Vzz_1e21_V_per_m2": 0.83, "asymmetry": 0.88, "isotope": "49Ti", "quadrupole_coupling_size_MHz": 4.99, "highest_NQR_line_MHz": 0.981}, "Ti2": {"Vzz_1e21_V_per_m2": 0.61, "asymmetry": 0.65, "isotope": "49Ti", "quadrupole_coupling_size_MHz": 3.64, "highest_NQR_line_MHz": 0.745}, "W": {"Vzz_1e21_V_per_m2": 5.9, "asymmetry": 0.43}, "C1": {"Vzz_1e21_V_per_m2": -0.88, "asymmetry": 0.4}, "C2": {"Vzz_1e21_V_per_m2": 0.35, "asymmetry": 0.86}, "As1": {"Vzz_1e21_V_per_m2": 6.74, "asymmetry": 0.64, "Vzz_axis": "along b", "isotope": "75As", "quadrupole_coupling_size_MHz": 50.7, "highest_NQR_line_MHz": 27.0}, "As2": {"Vzz_1e21_V_per_m2": 6.76, "asymmetry": 0.64, "Vzz_axis": "at 67° to its shortest bond (to Ti)", "isotope": "75As", "quadrupole_coupling_size_MHz": 50.9, "highest_NQR_line_MHz": 27.1}}}, "structure": {"cell": {"a": 9.697, "b": 5.612, "c": 12.084, "beta": 105.49}, "sites": [["Ti", "8f", 0.1159, 0.0796, 0.0974], ["Ti", "8f", 0.2157, 0.0855, 0.4025], ["W", "8f", 0.0577, 0.4138, 0.9127], ["C", "4c", 0.25, 0.25, 0], ["C", "8f", 0.0844, 0.2462, 0.4999], ["As", "4e", 0, 0.9128, 0.25], ["As", "8f", 0.1652, 0.4183, 0.2505]], "relaxed_in": "r²SCAN", "starting_structure": "a calculated one from the Open Quantum Materials Database"}, "ground_state": {"method": "r²SCAN", "program": "dft", "energy_above_hull_meV_per_atom": 8, "magnetic_order": "none"}, "notes_on_the_results": {"notes": ["By Löwdin's projections, As1's p orbital along the axis of Vzz holds 1.20 electrons, and the two across it 1.29 each on average; As2's p orbital along the axis of Vzz holds 1.20 electrons, and the two across it 1.30 each on average. These counts move charge from anions to cations, so they compare only between sites with like neighbours, and to about 0.03 electron. In our tests an imbalance of under 0.2 electron followed the gradient poorly.", "At Ti1, Ti2, W, C1 and C2, a coarser mesh of k-points may change the gradient by up to a quarter, or by 0.04 × 10²¹ V/m² where it is small.", "Where the asymmetry is near 1, Vzz's sign and axis say little."]}, "run_times": {"this_property": ["r²SCAN single point with electric field gradients, 2 runs (24 atoms): 32 s (288 k-points) and 37 s (576 k-points) on 16 vCPUs (AMD EPYC).", "r²SCAN single point (24 atoms, 288 k-points): 33 s on 16 vCPUs (AMD EPYC).", "Together these used 27 vCPU-minutes."]}}